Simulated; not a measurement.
{"formula": "Ag2Al2TeSe3", "space_group": "C2", "property": "second-order optical susceptibility", "method": {"name": "r²SCAN perturbation theory to third order, for the electrons at low frequency with the ions held, on the structure from r²SCAN+rVV10", "program": "The DFT code, with our own scripts for the figures over directions", "known_error": "In our tests on 17 crystals with gaps over 1.5 eV in r²SCAN, a main entry was typically 15% from the one measured with infrared light and at worst 3 times it, in NaNO₂, and small entries were far rougher."}, "notes": ["The response has local fields but no excitons, and keeps r²SCAN's own gap, which is about 1.7 eV on its k-mesh, though a mesh can miss the band edges.", "d is half of χ⁽²⁾, in Voigt's notation with x along a, y along b and z normal to both. Symmetry, and Kleinman's at low frequency, gives the entries that aren't listed, and all change sign in the inverted crystal.", "A powder's d is Kurtz and Perry's root mean square over orientations, which ignores phase matching. The largest d is a size, without its sign.", "Miller's ratio is the powder's d over the cube of the mean linear susceptibility.", "The values leave out spin–orbit coupling.", "The remaining notes are on the crystal's structure and ground state.", "r²SCAN+rVV10 puts Cu's and Ag's filled d levels too high, so such a compound's gap is typically 0.6 to 1.1 eV too narrow, and can close."], "values": {"powder_d_pm_per_V": 15.5, "largest_d_with_pump_and_harmonic_polarised_alike_pm_per_V": 26.4, "light_polarised_for_that_d": "at θ = 43° from z and φ = 64° from x", "d_pm_per_V": {"d23": -16.8, "d14": -11.7, "d22": -7.09, "d16": 6.92}, "refractive_indices_for_light_polarised": {"at θ = 76° from z and φ = 0° from x": 2.512, "along b": 2.565, "at θ = 14° from z and φ = 180° from x": 2.586}, "miller_ratio_pm_per_V": 0.092}, "structure": {"cell": {"a": 12.573, "b": 6.013, "c": 6.137, "beta": 117.71}, "sites": [["Ag", "4c", 0.133, 0, 0.873], ["Al", "4c", 0.129, 0.5251, 0.3892], ["Te", "2a", 0, 0.2886, 0], ["Se", "2b", 0, 0.7369, 0.5], ["Se", "4c", 0.2495, 0.2697, 0.7107]], "relaxed_in": "r²SCAN+rVV10", "starting_structure": "a calculated one from the Open Quantum Materials Database"}, "ground_state": {"method": "r²SCAN+rVV10", "program": "dft", "energy_above_hull_meV_per_atom": 29, "magnetic_order": "none"}, "run_times": {"this_property": ["r²SCAN DFPT Raman tensors and χ⁽²⁾ with their ground state (8 atoms, 4×4×4 k-mesh, 8×8×8 k-mesh for the density and further k-points of its own for the field's response): 6.4 min on 16 vCPUs (AMD EPYC)."]}}